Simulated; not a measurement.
{"formula": "Rh2TiS4", "space_group": "C2/m", "property": "band gap", "method": {"name": "HSE06, without phonons or spin–orbit coupling", "program": "dft", "known_error": "In our tests on 44 magnetic insulators of 3d metals, HSE06 missed the measured gap, mostly an edge of absorption, by 0.7 eV on average, and was usually too wide."}, "notes": ["Whether the gap is direct is judged in the zone of the magnetic cell, which is twice as large as the crystal's primitive cell and folds its bands.", "HSE06 can hold up moments and open a false gap in a compound that is really a metal, as many with one d electron or a mixed valence are.", "The remaining notes are on the crystal's structure and ground state.", "r²SCAN can give a metal moments that are too large, or that the real one lacks, and can choose the wrong order."], "caution": "The crystal's structure or ground state is in some doubt; see the notes after the results.", "structure": {"cell": {"a": 12.587, "b": 3.484, "c": 6.194, "beta": 118.93}, "sites": [["Rh", "4i", 0.2606, 0, 0.2502], ["Ti", "2a", 0, 0, 0], ["S", "4i", 0.1353, 0, 0.8172], ["S", "4i", 0.3658, 0, 0.7008]], "relaxed_in": "r²SCAN", "starting_structure": "a calculated one from the Alexandria database"}, "values": {"band_gap_eV": 0.48, "gap_type": "indirect", "least_direct_gap_eV": 0.89}, "ground_state": {"method": "r²SCAN", "program": "dft", "energy_above_hull_meV_per_atom": 75, "band_gap_eV": 0.0, "magnetic_order": "antiferromagnetic"}, "notes_on_the_results": {"notes": ["The remaining notes are on the crystal's structure and ground state.", "The ground state's bands, in r²SCAN, touch or overlap only slightly, and that functional can close a real gap."]}, "run_times": {"this_property": ["HSE06 single point with band energies, 3 runs (14 atoms, 72 k-points, spin-polarised): from 82 s (bands at 10 k-points) to 1.9 min (bands at 5 k-points) on 16 vCPUs (Intel Xeon), summing to 5.0 min.", "PBEsol+U single point, 2 runs (14 atoms, 18 k-points, spin-polarised): 7 to 10 s each on 4 vCPUs (Intel Xeon).", "PBEsol+U search for the lowest filling of the orbitals (14 atoms, 18 k-points, spin-polarised, light settings): 20 s on 4 vCPUs (Intel Xeon).", "Together these used 82 vCPU-minutes."]}}